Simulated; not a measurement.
{"formula": "La4Zn3Al", "space_group": "R-3m", "property": "plasma frequency and Fermi velocity", "method": {"name": "r²SCAN", "program": "The DFT code and BoltzTraP2 26.3.1", "known_error": "In our tests on 28 metals, its plasma frequencies missed the measured ones by 13% in the median and were mostly too high, most of all in the magnets Fe and FeSn, at 1.7 and 2.6 times the measured."}, "notes": ["BoltzTraP2 interpolated the bands from 728 irreducible k-points. The sums over the Fermi surface are at 300 K, without spin–orbit coupling. The plasma frequency is Drude's, unscreened. All electrons are taken to have one mean free path λ, which isn't calculated. Correlations that make electrons heavier are left out."], "values": {"plasma_frequency_eV": 3.46, "rms_fermi_velocity_1e5_m_per_s": 3.32, "resistivity_times_mean_free_path_1e-16_ohm_m2": 15.9, "lowest_plasma_frequency_eV": 3.22, "highest_plasma_frequency_eV": 3.57, "resistivity_times_mean_free_path_along_best_axis_1e-16_ohm_m2": 14.9, "resistivity_times_mean_free_path_along_worst_axis_1e-16_ohm_m2": 18.6}, "structure": {"cell": {"a": 5.331, "c": 26.129}, "sites": [["La", "6c", 0, 0, 0.1232], ["La", "6c", 0, 0, 0.3731], ["Zn", "3a", 0, 0, 0], ["Zn", "6c", 0, 0, 0.2481], ["Al", "3b", 0, 0, 0.5]], "relaxed_in": "r²SCAN", "starting_structure": "a calculated one from the Alexandria database"}, "ground_state": {"method": "r²SCAN", "program": "dft", "energy_above_hull_meV_per_atom": 24, "magnetic_order": "none"}, "notes_on_the_results": {"notes": ["The plasma frequency is 3.57 eV in the ab plane and 3.22 along c, with a root mean square of 3.46. On their own k-mesh, these sums have 1.11 states per eV and atom at the Fermi level.", "The resistivity times λ is 14.9 × 10⁻¹⁶ Ω m² in the ab plane and 18.6 along c, with a harmonic mean of 15.9."]}, "run_times": {"this_property": ["r²SCAN single point with band energies (8 atoms, 242 k-points, bands at 48 k-points): 14 s on 4 vCPUs (AMD EPYC).", "r²SCAN single point with band energies, 6 runs (8 atoms, 242 k-points): from 10 s (bands at 132 k-points) to 47 s (bands at 728 k-points) on 16 vCPUs (AMD EPYC), summing to 2.2 min.", "BoltzTraP2, band interpolation and Boltzmann transport, 4 runs (8 atoms, 6 bands): from 5 s (48 irreducible k-points) to 7 s (728 irreducible k-points) on 4 vCPUs (AMD EPYC), summing to 24 s.", "Together these used 39 vCPU-minutes."]}}